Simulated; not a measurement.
{"formula": "YP", "space_group": "Fm-3m", "property": "surface energy and work function", "of": {"face": "(1 1 1)", "termination": "half a plane of Y, with P at 1.64 Å beneath it as cut"}, "method": {"name": "r²SCAN on a slab", "program": "dft", "known_error": "In our r²SCAN tests, work functions were 0.2 eV too low on average and up to 0.7 (37 faces of 16 crystals), and five elements' mean surface energies within 21% of measurement; compounds' are untested."}, "notes": ["The surface stress is rough: in our test on one face of a metal, it went from 0.8 to 1.9 N/m with the mesh and the thickness.", "The cut leaves half of one plane on each side, and a face that ends in a whole plane can have very different values.", "The cut breaks 21.5 Y–P (2.84 Å) bonds per nm², for the two new faces together.", "The slab is bare and stoichiometric. A learned potential (PET-OMat) chose its cut and starting positions, from which r²SCAN relaxed it. A reconstruction may have been missed, and no other thickness was tried."], "values": {"surface_energy_J_per_m2": 2.03, "work_function_eV": 1.78, "tensile_surface_stress_averaged_over_directions_N_per_m": -1.1, "outer_atoms_move_out_from_slab_middle_A": {"Y": -0.42}}, "structure": {"cell": {"a": 5.683}, "sites": [["Y", "4a", 0, 0, 0], ["P", "4b", 0.5, 0.5, 0.5]], "relaxed_in": "r²SCAN", "starting_structure": "a measured one from the Crystallography Open Database", "slab": {"atoms": 20, "thickness_A": 16.4, "surface_cell": {"a": 4.02, "b": 6.96, "gamma": 90.0}}}, "ground_state": {"method": "r²SCAN", "program": "dft", "energy_above_hull_meV_per_atom": 0, "magnetic_order": "none"}, "notes_on_the_results": {"notes": ["Another cut of this face gives 2.04 J/m²."]}, "run_times": {"this_property": ["The learned potential PET-OMat, first guess at the structure, which DFT may not use (2 atoms): 9 s on 4 vCPUs (AMD EPYC).", "The learned potential PET-OMat, screening and relaxations of candidate slabs, 3 runs (at most 112 atoms): from 20 s (1 face) to 33 s (7 faces) on 16 vCPUs, summing to 77 s.", "r²SCAN relaxation in a fixed cell, 5 runs (cell with vacuum): from 7 s (12 atoms, 81 k-points, 4 steps) to 25 s (32 atoms, 35 k-points, 4 steps) on 16 vCPUs (AMD EPYC), summing to 87 s.", "r²SCAN single point, 5 runs: from 20 s (2 atoms, 4,508 k-points) to 44 s (4 atoms, 2,240 k-points) on 4 vCPUs (AMD EPYC), summing to 2.8 min.", "r²SCAN single point, 4 runs (cell with vacuum): from 17 s (20 atoms, 112 k-points) to 36 s (32 atoms, 70 k-points) on 16 vCPUs (AMD EPYC), summing to 90 s.", "r²SCAN single point with band energies (32 atoms, 70 k-points, bands at 22 k-points, cell with vacuum): 33 s on 16 vCPUs (AMD EPYC).", "Together these used 88 vCPU-minutes.", "These runs were for 5 cuts of its faces together."]}}